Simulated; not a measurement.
{"formula": "Zn3BeS4", "space_group": "R3m", "property": "lattice thermal conductivity", "of": {"temperature_K": 600}, "method": {"name": "the phonons' Boltzmann equation with three-phonon, four-phonon and isotope scattering, and wave-like tunnelling between branches, on forces from r²SCAN", "program": "Our DFT code, phono3py 4.13 and FourPhonon 1.3, with our own scripts for the force constants", "known_error": "In our test of r²SCAN near 300 K on 44 crystals that are bonded in three dimensions, it lay typically 13% above single crystals' measured values and 50% above polycrystals', and one in ten was off by a factor of 2."}, "notes": ["Zn and Be are ordered here on sites with like surroundings, over which a real sample may mix them at random. The conductivity is the ordered model's. Scattering by disorder is left out, so the disordered alloy's may be several times lower, above all where it mixes unlike masses.", "The conductivity is a mean over directions, for the perfect lattice as it is at 0 K, whether or not that survives to this temperature.", "The force constants were fitted to the forces in 170 randomly displaced supercells, with Born charges found by perturbation theory in our DFT code with r²SCAN.", "The strongest bonds set the cubic forces' share, which says little of a loosely held atom.", "The carriers' medians are weighted by the heat that each mode carries, and that of the free path needn't be the product of the other two. These medians follow whichever modes still carry the heat, so more scattering can raise them.", "Branches are counted from the lowest at each wavevector.", "The phonons' mesh has 1,521 wavevectors, and a listed mode's share of the heat is that of all its equivalent wavevectors together. The modes nearest Γ also stand for the longer waves that the mesh misses, so their shares, and those of the lowest frequencies, depend on the mesh. The four-phonon rates are sampled at random, so the lifetime and share of a mode that is scattered mostly that way can be far off.", "Tunnelling between branches is in the conductivity, and is left out of the shares of the heat and of the medians.", "The grains' walls are taken to scatter every phonon. The values by axis within one grain have the bulk crystal's tunnelling.", "An element's sites are numbered in the order in which the structure lists them.", "Wavevectors q are in the reciprocal axes of the conventional cell.", "The remaining notes are on the crystal's structure and ground state.", "The gap in r²SCAN is typically 20 to 30% too narrow, by our tests."], "structure": {"cell": {"a": 3.722, "c": 36.596}, "sites": [["Zn", "3a", 0, 0, 0], ["Zn", "3a", 0, 0, 0.247], ["Zn", "3a", 0, 0, 0.494], ["Be", "3a", 0, 0, 0.7466], ["S", "3a", 0, 0, 0.1837], ["S", "3a", 0, 0, 0.4303], ["S", "3a", 0, 0, 0.6895], ["S", "3a", 0, 0, 0.9367]], "relaxed_in": "r²SCAN", "starting_structure": "a calculated one from the Materials Project"}, "values": {"conductivity_W_per_m_K": 7.9, "conductivity_by_axis_W_per_m_K": {"a": 8.2, "b": 8.2, "c": 7.3}, "isotopically_pure_conductivity_W_per_m_K": 8.1, "conductivity_in_100_nm_grains_W_per_m_K": 4.8, "conductivity_by_axis_within_one_100_nm_grain_W_per_m_K": {"a": 5.4, "b": 5.4, "c": 3.5}, "frequency_below_which_heat_is_carried_in_100_nm_grains_cm-1": {"50%": 74, "90%": 157}, "percent_of_heat_by_the_lowest_three_branches_in_100_nm_grains": 54, "lattice_thermal_diffusivity_mm2_per_s": 3.6, "isochoric_heat_capacity_MJ_per_m3_K": 2.18, "heat_carriers": {"median_free_path_nm": 63, "median_speed_km_per_s": 2.9, "median_lifetime_ps": 21, "percent_of_heat_capacity_that_carries_half_the_heat": 1.0}, "frequency_below_which_heat_is_carried_cm-1": {"50%": 55, "90%": 132}, "percent_of_heat_by_frequency_cm-1": {"0 to 20": 5, "20 to 40": 21, "40 to 60": 27, "60 to 80": 20, "80 to 100": 11, "100 to 120": 4, "120 to 140": 3, "140 to 160": 3, "160 to 180": 1, "over 180": 4}, "percent_of_heat_by_branch": {"1": 26, "2": 22, "3": 18, "4": 7, "5": 6, "6": 4, "7 to 24": 17}, "modes_that_carry_the_most_heat": [{"branch": 3, "at": "q = (0, 1/13, 1/3)", "equivalent_wavevectors": 6, "frequency_cm-1": 48, "speed_km_per_s": 5.4, "lifetime_ps": 39, "percent_of_heat": 3.2}, {"branch": 1, "at": "q = (1/13, 0, 0)", "equivalent_wavevectors": 6, "frequency_cm-1": 24, "speed_km_per_s": 3.2, "lifetime_ps": 90, "percent_of_heat": 3.0}, {"branch": 3, "at": "q = (1/13, 0, 0)", "equivalent_wavevectors": 6, "frequency_cm-1": 49, "speed_km_per_s": 5.9, "lifetime_ps": 23, "percent_of_heat": 2.6}, {"branch": 3, "at": "q = (0, 0, 1/3)", "equivalent_wavevectors": 2, "frequency_cm-1": 20, "speed_km_per_s": 6.6, "lifetime_ps": 180, "percent_of_heat": 2.5}, {"branch": 2, "at": "q = (1/13, 0, 1/3)", "equivalent_wavevectors": 6, "frequency_cm-1": 25, "speed_km_per_s": 2.9, "lifetime_ps": 88, "percent_of_heat": 2.1}, {"branch": 4, "at": "q = (0, 1/13, 2/3)", "equivalent_wavevectors": 6, "frequency_cm-1": 55, "speed_km_per_s": 5.2, "lifetime_ps": 35, "percent_of_heat": 2.1}, {"branch": 3, "at": "q = (1/13, 0, 1/3)", "equivalent_wavevectors": 6, "frequency_cm-1": 54, "speed_km_per_s": 5.8, "lifetime_ps": 21, "percent_of_heat": 2.0}, {"branch": 1, "at": "q = (0, 0, 1/3)", "equivalent_wavevectors": 2, "frequency_cm-1": 9, "speed_km_per_s": 3.0, "lifetime_ps": 590, "percent_of_heat": 1.7}], "heat_capacity_weighted_anharmonic_linewidth_percent_of_frequency": 2.8, "cubic_forces_at_classical_thermal_displacements_percent_of_harmonic": 26, "four_phonon_percent_of_heat_carrying_phonons_scattering": 21, "tunnelling_percent_of_conductivity": 3}, "ground_state": {"method": "r²SCAN", "program": "our DFT code", "energy_above_hull_meV_per_atom": 37, "magnetic_order": "none"}, "repeats": [{"of": "the phonons' Boltzmann equation", "report": ["Lattice thermal conductivity at 600 K: 8.17 W/(m K), as a mean over directions. phono3py solved the phonons' Boltzmann equation with three-phonon and isotope scattering, and FourPhonon's rates of four-phonon scattering. The force constants were fitted to the forces of VASP's r²SCAN in 170 randomly displaced supercells, with Born charges found by perturbation theory in our DFT code with r²SCAN. VASP repeated the displaced supercells, on our DFT code's structure, and its restoring forces differ by 0.5%. The whole fit was made again, to its forces alone.", "It is 8.55 in the plane of a and b, and 7.42 along c.", "The heat capacity is 2.18 MJ/(m³ K). In displacements as large as classical thermal motion's, the cubic forces are 26% of the harmonic ones. The strongest bonds set that figure, which says little of a loosely held atom. Over all the modes, most of which carry little heat, the phonons' widths are on average 2.8% of their frequencies. Four-phonon collisions make 20% of the scattering of those that carry the heat.", "Half of the heat is carried by phonons below 55 cm⁻¹, and nine tenths below 132, in a spectrum that reaches 618 and whose widest gap runs from 467 to 522. Half is carried by free paths of over 63 nm, in modes that hold 0.96% of the heat capacity. Half is carried by phonons that are faster than 2.9 km/s, and half by those that live longer than 21 ps. These medians follow whichever modes still carry the heat, so more scattering can raise them.", "It would be 26% higher without four-phonon scattering, 3% higher with one isotope of each element, and 1% lower by relaxation times, which treat every collision as resisting the flow. Tunnelling between modes gives 3% of it, or 0.26 W/(m K), which is left out of the shares of the heat above. Our own correction for the longest sound waves, which phono3py's mesh samples poorly, gives 6% of it. In grains of 100 nm, whose walls scatter every phonon, it is 4.86 W/(m K), or 59% as much. Tunnelling isn't calculated again for the mean values without four-phonon scattering, with one isotope of each element and in grains, but is held at 0.26 W/(m K).", "Any Born charges are our DFT code's, and the same programs solved the Boltzmann equation for both."], "run_times": {"this_calculation": ["phono3py and FourPhonon, phonon Boltzmann transport with three-phonon scattering and randomly sampled four-phonon processes, after a fit of force constants to given forces (8 atoms, 1,521 three-phonon q-points): 3.1 min on 16 vCPUs (AMD EPYC)."]}}], "notes_on_the_results": {"notes": ["The conductivity would be 28% higher without four-phonon scattering, and 1% lower in the relaxation-time approximation.", "Our own correction for the longest sound waves, which phono3py's mesh samples poorly, gives 5% of the conductivity.", "Tunnelling isn't calculated again for the mean values without four-phonon scattering, with one isotope of each element and in grains, but is held at 0.27 W/(m K).", "By the fitted force constants, the lowest optical mode at Γ is 61 cm⁻¹, moving the atoms mostly perpendicular to c, with 70% of its kinetic energy on Zn (36% on Zn1 and 32% on Zn3) and 29% on S (14% on S3 and 13% on S1); and the lowest mode of the waves that double the cell, at q = (0, 0, 3/2), is 37 cm⁻¹, moving the atoms mostly perpendicular to c, with 64% of its kinetic energy on Zn (32% on Zn1 and 31% on Zn2) and 34% on S (15% on S4 and 14% on S3). Under 40 cm⁻¹ the fit can be off by tens of cm⁻¹, and can hide a weak instability.", "A separate calculation of its harmonic spectrum, by frozen waves, found no imaginary mode at its own wavevectors."]}, "run_times": {"this_property": ["Our DFT code, r²SCAN single point, 120 runs: from 5 s (40 atoms, 10 k-points) to 19 s (40 atoms, 12 k-points) on 16 vCPUs, summing to 21 min.", "Our DFT code, r²SCAN single point, 54 runs: from 11 s (24 atoms, 18 k-points) to 30 s (32 atoms, 15 k-points) on 4 vCPUs (AMD EPYC), summing to 16 min.", "Our DFT code, r²SCAN DFPT permittivity and Born charges with their ground state (8 atoms, 100 k-points, further k-points of its own for the field's response): 19 s on 4 vCPUs (Intel Xeon 6975P-C).", "phono3py and FourPhonon, phonon Boltzmann transport with three-phonon scattering and randomly sampled four-phonon processes, after a fit of force constants to given forces (8 atoms, 1,521 three-phonon q-points): 2.6 min on 16 vCPUs (AMD EPYC)."]}}